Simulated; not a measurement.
{"formula": "ScPdGe", "space_group": "P-62m", "property": "orbital make-up of the electronic states", "method": {"name": "r²SCAN, with Löwdin's projections of the states", "program": "our DFT code", "known_error": "In our tests on 61 crystals, our DFT code and VASP agreed within 0.05 eV on a centre and 1 point on a share nine times in ten, but another choice of orbitals often changes a share by 10 to 60% of itself, and typically moves a centre by 0.1 eV, or by 0.3 for an early metal's d and 0.7 for a metal's p."}, "notes": ["Our DFT code projects the states on free atoms' orbitals, made orthogonal by Löwdin's method, and our own script averages over energy, so counts and shares are approximate.", "A shell's centre is the mean energy of the middle 80% of its filled states, over all its element's atoms, and its marks are the means around their 10% and 90% points. Its count includes its share of the bonds, so a formally empty shell has one too.", "Energies are from the Fermi level, and states are counted down to −12 eV, or −17 for Sc 3d, Ge 4s and Ge 4p. A shell may have gaps between its marks, so its centre is a mean and needn't be a level. Weight in a distant band can pull a mark far out, and the centre too.", "Densities of states are of both spins, and are converged to about 5%, except beside narrow peaks and in dips. Those at the Fermi level are averaged over about 0.1 eV, so beside a steep edge they take in its tail.", "The rest of the states lies in shells that aren't named, such as most elements' outer s, or in no orbital, as between the atoms. Most metals' empty p shells aren't projected on, so their neighbours' counts and shares take in part of that weight.", "The d shell of Sc is wide enough to take in part of the neighbours' states, so its weight in the filled states and at the Fermi level can be too high."], "caution": "The crystal's structure or ground state is in some doubt; see the notes after the results.", "structure": {"cell": {"a": 6.71, "c": 3.946}, "sites": [["Sc", "3f", 0.4231, 0, 0], ["Pd", "3g", 0.7515, 0, 0.5], ["Ge", "1a", 0, 0, 0], ["Ge", "2d", "1/3", "2/3", 0.5]], "relaxed_in": "r²SCAN", "starting_structure": "a calculated one from the Materials Project"}, "values": {"filled_shells": {"Sc 3d": {"electrons_per_atom": 1.8, "centre_eV": -2.12, "lower_mark_eV": -6.3, "upper_mark_eV": -0.4}, "Pd 4d": {"electrons_per_atom": 9.2, "centre_eV": -3.63, "lower_mark_eV": -5.1, "upper_mark_eV": -1.9}, "Ge 4s": {"electrons_per_atom": 1.4, "centre_eV": -9.1, "lower_mark_eV": -10.2, "upper_mark_eV": -4.2}, "Ge 4p": {"electrons_per_atom": 3.2, "centre_eV": -3.05, "lower_mark_eV": -5.4, "upper_mark_eV": -0.7}}, "states_at_the_fermi_level_per_eV_per_atom": 0.59, "mean_states_per_eV_per_atom_in_ranges_from_the_fermi_level": {"−1.5 to 0 eV": 0.56, "−0.3 to 0 eV": 0.46, "0 to 0.3 eV": 0.59, "0 to 1.5 eV": 0.47}, "shares_at_the_fermi_level_percent": {"Sc 3d": 41, "Ge 4p": 27, "Pd 4d": 25, "Ge 4s": 2, "the rest": 6}, "states_at_the_fermi_level_per_eV_per_atom_of_its_element": {"Sc 3d": 0.71, "Pd 4d": 0.44, "Ge 4s": 0.029, "Ge 4p": 0.47}}, "ground_state": {"method": "r²SCAN", "program": "our DFT code", "energy_above_hull_meV_per_atom": 0, "magnetic_order": "none"}, "notes_on_the_results": {"notes": ["Within 1.5 eV of the Fermi level the density of states, per eV and atom and averaged over about 0.1 eV, is highest (0.87) at the upper end of that range. Within 1.5 eV of the Fermi level it is lowest (0.20) at +0.80 eV.", "The remaining notes are on the crystal's structure and ground state.", "Learned potentials relaxed some other structures of this formula and put them higher, and DFT didn't calculate them, so one may still be lower."]}, "run_times": {"this_property": ["Our DFT code, r²SCAN single point with density of states (9 atoms, 324 k-points, 2,448-point k-mesh for the density of states): 30 s on 16 vCPUs (AMD EPYC)."]}}